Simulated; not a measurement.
{"formula": "Li3Sr2NbN4", "space_group": "Pnnm", "property": "band gap", "method": {"name": "HSE06, without phonons or spin–orbit coupling, but for the values that name the coupling", "program": "dft", "known_error": "In our tests on 150 semiconductors to which it gave 1 to 4 eV, HSE06 missed the measured gap by 0.3 eV on average, and was up to about 1 eV too narrow in ionic ones."}, "notes": ["HSE06's band edges were sought on its k-mesh, at points where the ground state's bands lie at or near their edges, and where its own levels pointed to a narrower gap. So a place that symmetry doesn't fix is usually taken from those bands, and is only rough.", "Coordinates of k are in the reciprocal axes of the conventional cell."], "values": {"band_gap_eV": 3.14, "gap_type": "direct", "valence_top_at": "near k = (0.37, 0, 0)", "conduction_bottom_at": "near k = (0.37, 0, 0)", "least_direct_gap_eV": 3.14, "band_gap_with_spin_orbit_eV": 3.14}, "structure": {"cell": {"a": 8.688, "b": 8.96, "c": 6.982}, "sites": [["Li", "4g", 0.2036, 0.4208, 0], ["Li", "8h", 0.0198, 0.3658, 0.2397], ["Sr", "4e", 0, 0, 0.2602], ["Sr", "4g", 0.2403, 0.7518, 0], ["Nb", "4g", 0.2864, 0.1368, 0], ["N", "4g", 0.0743, 0.2211, 0], ["N", "4g", 0.4538, 0.2822, 0], ["N", "8h", 0.1975, 0.5189, 0.2649]], "relaxed_in": "r²SCAN", "starting_structure": "a calculated one from the Materials Project"}, "ground_state": {"method": "r²SCAN", "program": "dft", "energy_above_hull_meV_per_atom": 0, "band_gap_eV": 2.54, "magnetic_order": "none"}, "notes_on_the_results": {"notes": ["Spin–orbit coupling doesn't change the gap in r²SCAN on this structure, and so is taken not to change HSE06's."]}, "run_times": {"this_property": ["HSE06 single point with band energies (40 atoms, 16 k-points, bands at 2 k-points): 37 s on 32 vCPUs (AMD EPYC).", "r²SCAN+SOC single point with band energies (40 atoms, 16 k-points, with a search for the band edges over many further k-points): 62 s on 16 vCPUs (AMD EPYC).", "Together these used 36 vCPU-minutes.", "Of these, the runs added for a study of the band edges with spin–orbit coupling (methods run: r²SCAN+SOC) used 17 vCPU-minutes.", "A calculation may also rest on runs that weren't added for it."]}}